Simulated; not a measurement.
{"formula": "Ca4Ga3Si", "space_group": "Pmm2", "property": "electric field gradients and quadrupole couplings", "method": {"name": "r²SCAN", "program": "dft", "known_error": "In our tests on 74 crystals, 83 quadrupole couplings of various elements lay typically 10% from the measured ones, and within 25% four times in five, though small ones can be far off."}, "notes": ["The gradients are for atoms at rest. Vzz is the tensor's principal value of largest size. A coupling is the size of eQVzz/h, for the isotope's tabulated quadrupole moment Q (Stone, IAEA, INDC(NDS)-0833, 2021). A site's number counts its element's sites in the structure's order."], "caution": "Some of these results are doubtful; see the notes after them.", "values": {"sites": {"Ca1": {"Vzz_1e21_V_per_m2": 0.36, "asymmetry": 0.06, "isotope": "43Ca", "quadrupole_coupling_size_MHz": 0.359, "highest_NQR_line_MHz": 0.077}, "Ca2": {"Vzz_1e21_V_per_m2": 0.42, "asymmetry": 0.51, "isotope": "43Ca", "quadrupole_coupling_size_MHz": 0.414, "highest_NQR_line_MHz": 0.086}, "Ca3": {"Vzz_1e21_V_per_m2": 0.94, "asymmetry": 0.41, "isotope": "43Ca", "quadrupole_coupling_size_MHz": 0.924, "highest_NQR_line_MHz": 0.195}, "Ca4": {"Vzz_1e21_V_per_m2": 0.52, "asymmetry": 0.76, "isotope": "43Ca", "quadrupole_coupling_size_MHz": 0.508, "highest_NQR_line_MHz": 0.102}, "Ga1": {"Vzz_1e21_V_per_m2": 3.74, "asymmetry": 0.99, "isotope": "69Ga", "quadrupole_coupling_size_MHz": 15.4, "highest_NQR_line_MHz": 8.89}, "Ga2": {"Vzz_1e21_V_per_m2": -2.08, "asymmetry": 0.53, "Vzz_axis": "along c", "isotope": "69Ga", "quadrupole_coupling_size_MHz": 8.6, "highest_NQR_line_MHz": 4.49}, "Ga3": {"Vzz_1e21_V_per_m2": -4.11, "asymmetry": 0.81, "Vzz_axis": "along a", "isotope": "69Ga", "quadrupole_coupling_size_MHz": 17.0, "highest_NQR_line_MHz": 9.38}, "Si": {"Vzz_1e21_V_per_m2": -1.57, "asymmetry": 0.93}}}, "structure": {"cell": {"a": 4.182, "b": 4.443, "c": 11.055}, "sites": [["Ca", "1a", 0, 0, 0], ["Ca", "1b", 0, 0.5, 0.499], ["Ca", "1c", 0.5, 0, 0.279], ["Ca", "1d", 0.5, 0.5, 0.7849], ["Ga", "1a", 0, 0, 0.7055], ["Ga", "1b", 0, 0.5, 0.206], ["Ga", "1c", 0.5, 0, 0.5769], ["Si", "1d", 0.5, 0.5, 0.0727]], "relaxed_in": "r²SCAN", "starting_structure": "a calculated one from the Alexandria database"}, "ground_state": {"method": "r²SCAN", "program": "dft", "energy_above_hull_meV_per_atom": 9, "magnetic_order": "none"}, "notes_on_the_results": {"notes": ["By Löwdin's projections, Ga1's p orbital along the axis of Vzz holds 0.89 electrons, and the two across it 0.86 each on average; Ga2's p orbital along the axis of Vzz holds 0.92 electrons, and the two across it 0.82 each on average; Ga3's p orbital along the axis of Vzz holds 0.80 electrons, and the two across it 0.90 each on average. These counts move charge from anions to cations, so they compare only between sites with like neighbours, and to about 0.03 electron. In our tests an imbalance of under 0.2 electron followed the gradient poorly.", "At Ca1, Ca2, Ca3, Ca4 and Si, a coarser mesh of k-points may change the gradient by up to a quarter, or by 0.04 × 10²¹ V/m² where it is small.", "Where the asymmetry is near 1, Vzz's sign and axis say little."]}, "run_times": {"this_property": ["r²SCAN single point with electric field gradients, 2 runs (8 atoms): 20 s (880 k-points) and 30 s (1,980 k-points) on 16 vCPUs (AMD EPYC).", "r²SCAN single point (8 atoms, 432 k-points): 40 s on 4 vCPUs (AMD EPYC).", "Together these used 16 vCPU-minutes."]}}